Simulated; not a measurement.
{"formula": "Pt2Sc2O7", "space_group": "Fd-3m", "property": "lattice thermal conductivity", "of": {"temperature_K": 600}, "method": {"name": "the phonons' Boltzmann equation with three-phonon, four-phonon and isotope scattering, and wave-like tunnelling between branches, on forces from r²SCAN", "program": "The DFT code, phono3py 4.13 and FourPhonon 1.3, with our own scripts for the force constants", "known_error": "In our test of r²SCAN near 300 K on 7 crystals with such strongly damped phonons, it was typically a factor of 1.4 from the measured value, and mostly too low."}, "notes": ["The crystal is taken as perfectly ordered, and any mixing of its elements on one kind of site, as in a solid solution, would usually lower the conductivity, and greatly if their masses differ widely.", "The conductivity is a mean over directions, for the perfect lattice as it is at 0 K, whether or not that survives to this temperature.", "The force constants were fitted to the forces in 32 randomly displaced supercells, with Born charges found by perturbation theory with r²SCAN.", "The strongest bonds set the cubic forces' share, which says little of a loosely held atom.", "The carriers' medians are weighted by the heat that each mode carries, and that of the free path needn't be the product of the other two. These medians follow whichever modes still carry the heat, so more scattering can raise them.", "Branches are counted from the lowest at each wavevector.", "The phonons' mesh has 343 wavevectors, and a listed mode's share of the heat is that of all its equivalent wavevectors together. The modes nearest Γ also stand for the longer waves that the mesh misses, so their shares, and those of the lowest frequencies, depend on the mesh.", "Tunnelling between branches is in the conductivity, and is left out of the shares of the heat and of the medians.", "An element's sites are numbered in the order in which the structure lists them.", "Wavevectors q are in the reciprocal axes of the conventional cell.", "The values leave out spin–orbit coupling.", "The remaining notes are on the crystal's structure and ground state.", "In our tests on compounds of Rh, Ir, Pd, Pt or Au with oxygen or a halogen, the gap in r²SCAN was typically 30 to 50% narrower than HSE06's, which may itself be too wide."], "caution": "Some of these results are doubtful; see the notes after them.", "structure": {"origin_choice": 2, "cell": {"a": 9.86}, "sites": [["Pt", "16c", 0, 0, 0], ["Sc", "16d", 0.5, 0.5, 0.5], ["O", "8b", 0.375, 0.375, 0.375], ["O", "48f", 0.3486, 0.125, 0.125]], "relaxed_in": "r²SCAN", "starting_structure": "a calculated one from the Materials Project"}, "values": {"conductivity_W_per_m_K": 7.6, "isotopically_pure_conductivity_W_per_m_K": 7.6, "conductivity_in_100_nm_grains_W_per_m_K": 4.3, "frequency_below_which_heat_is_carried_in_100_nm_grains_cm-1": {"50%": 81, "90%": 195}, "percent_of_heat_by_the_lowest_three_branches_in_100_nm_grains": 78, "lattice_thermal_diffusivity_mm2_per_s": 2.2, "isochoric_heat_capacity_MJ_per_m3_K": 3.47, "heat_carriers": {"median_free_path_nm": 72, "median_speed_km_per_s": 3.7, "median_lifetime_ps": 14, "percent_of_heat_capacity_that_carries_half_the_heat": 0.26}, "frequency_below_which_heat_is_carried_cm-1": {"50%": 56, "90%": 130}, "percent_of_heat_by_frequency_cm-1": {"0 to 50": 31, "50 to 75": 33, "75 to 100": 14, "100 to 125": 10, "125 to 150": 5, "150 to 175": 1, "175 to 200": 1, "200 to 225": 1, "over 225": 5}, "percent_of_heat_by_branch": {"1": 25, "2": 43, "3": 20, "4": 3, "5": 1, "6": 1, "7 to 66": 8}, "modes_that_carry_the_most_heat": [{"branch": 2, "at": "q = (2/7, 2/7, 0)", "equivalent_wavevectors": 12, "frequency_cm-1": 54, "speed_km_per_s": 3.8, "lifetime_ps": 68, "percent_of_heat": 12.2}, {"branch": 1, "at": "q = (1/7, 1/7, 1/7)", "equivalent_wavevectors": 8, "frequency_cm-1": 32, "speed_km_per_s": 3.8, "lifetime_ps": 77, "percent_of_heat": 11.9}, {"branch": 2, "at": "q = (1/7, 1/7, 1/7)", "equivalent_wavevectors": 8, "frequency_cm-1": 32, "speed_km_per_s": 3.8, "lifetime_ps": 77, "percent_of_heat": 11.9}, {"branch": 3, "at": "q = (1/7, 1/7, 1/7)", "equivalent_wavevectors": 8, "frequency_cm-1": 55, "speed_km_per_s": 6.4, "lifetime_ps": 14, "percent_of_heat": 6.1}, {"branch": 3, "at": "q = (2/7, 0, 0)", "equivalent_wavevectors": 6, "frequency_cm-1": 66, "speed_km_per_s": 6.5, "lifetime_ps": 14, "percent_of_heat": 4.4}, {"branch": 2, "at": "q = (3/7, 3/7, 1/7)", "equivalent_wavevectors": 24, "frequency_cm-1": 81, "speed_km_per_s": 3.6, "lifetime_ps": 17, "percent_of_heat": 4.4}, {"branch": 2, "at": "q = (3/7, 1/7, 1/7)", "equivalent_wavevectors": 24, "frequency_cm-1": 60, "speed_km_per_s": 3.6, "lifetime_ps": 12, "percent_of_heat": 3.3}, {"branch": 3, "at": "q = (3/7, 1/7, 1/7)", "equivalent_wavevectors": 24, "frequency_cm-1": 104, "speed_km_per_s": 5.6, "lifetime_ps": 4.4, "percent_of_heat": 3.1}], "heat_capacity_weighted_anharmonic_linewidth_percent_of_frequency": 4.2, "cubic_forces_at_classical_thermal_displacements_percent_of_harmonic": 17, "four_phonon_percent_of_heat_carrying_phonons_scattering": 9, "tunnelling_percent_of_conductivity": 9}, "ground_state": {"method": "r²SCAN", "program": "dft", "energy_above_hull_meV_per_atom": 0, "magnetic_order": "none"}, "notes_on_the_results": {"notes": ["The conductivity would be 9% higher without four-phonon scattering, and unchanged in the relaxation-time approximation.", "Our own correction for the longest sound waves, which phono3py's mesh samples poorly, gives 19% of the conductivity.", "The grains' walls are taken to scatter every phonon. The conductivity in grains includes 0.69 W/(m K) of tunnelling, which was calculated again with the walls' scattering added to the modes' widths.", "Tunnelling isn't calculated again for the mean values without four-phonon scattering and with one isotope of each element, but is held at 0.70 W/(m K).", "By the fitted force constants, the lowest optical mode at Γ is 146 cm⁻¹, with 96% of its kinetic energy on Sc; and the lowest mode of the waves that double the cell, at X, is 104 cm⁻¹, with 61% of its kinetic energy on Pt, 29% on O (27% on O2) and 10% on Sc. A mode can be low because its atoms are heavy, so these shares needn't show which atom is held most loosely.", "At 600 K its phonons are strongly damped. Heat then also shifts their frequencies, which is left out, and can change the value by a third or more.", "A separate calculation of its harmonic spectrum, by frozen waves, found no imaginary mode at its own wavevectors."]}, "run_times": {"this_property": ["Drawing of randomly displaced supercells: 2 s on 4 vCPUs (Intel Xeon).", "r²SCAN single point, 24 runs: from 8 s (110 atoms, 2 k-points) to 30 s (110 atoms, 2×2×2 k-mesh) on 16 vCPUs (AMD EPYC), summing to 5.7 min.", "r²SCAN single point, 12 runs: from 17 s to 24 s (both of those: 66 atoms, 4 k-points) on 4 vCPUs (AMD EPYC), summing to 3.9 min.", "r²SCAN DFPT permittivity and Born charges with their ground state (22 atoms, 4×4×4 k-mesh, further k-points of its own for the field's response): 15 s on 16 vCPUs (AMD EPYC).", "phono3py and FourPhonon, phonon Boltzmann transport with three-phonon scattering and randomly sampled four-phonon processes, after a fit of force constants to given forces (22 atoms, 343 three-phonon q-points): 65 s on 16 vCPUs (Intel Xeon).", "Together these used 2.1 vCPU-hours."]}}